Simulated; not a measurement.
{"formula": "Li4GaCr3O8", "space_group": "P2/m", "property": "magnetic ground state among collinear orders", "method": {"name": "r²SCAN+U (U = 1 eV on Cr)", "program": "dft", "known_error": "On oxides and halides with a U in our tests, it told rightly whether a magnet has a net moment or is an antiferromagnet in 158 of 184, missed measured ordered moments by 0.3 μB on average, and gave an order to 10 of 11 that really have none. Its competing phases and elements may have used any of our builds. Put on one zero, their energies agreed within 0.13 meV per atom in nine of ten, but about one magnetic run in fifty ended in another state."}, "notes": ["The moments are spins alone, and a site's is that within a sphere whose radius is about 0.4 of its atom's shortest bond.", "A label such as Cr1 counts that element's sites, in the structure's order.", "In our tests on oxides, the gap in r²SCAN with a U missed measured ones by 0.5 eV on average, and was about as often too wide as too narrow."], "caution": "Some of these results are doubtful; see the notes after them.", "structure": {"cell": {"a": 5.022, "b": 5.82, "c": 5.078, "beta": 109.22}, "sites": [["Li", "1a", 0, 0, 0], ["Li", "1b", 0, 0.5, 0], ["Li", "2j", 0.5, 0.2498, 0], ["Ga", "1g", 0.5, 0, 0.5], ["Cr", "1h", 0.5, 0.5, 0.5], ["Cr", "2k", 0, 0.2495, 0.5], ["O", "2m", 0.2438, 0, 0.7262], ["O", "2n", 0.2402, 0.5, 0.726], ["O", "4o", 0.2591, 0.249, 0.2738]], "relaxed_in": "r²SCAN+U (U = 1 eV on Cr)", "starting_structure": "a calculated one from the Materials Project"}, "values": {"magnetic_order": "antiferromagnetic", "kind_of_order_is_decided_in_this_method": true, "net_moment_μB_per_formula_unit": 0.0, "site_moments_μB": {"Cr1": [2.42, -2.42], "Cr2": [2.43, -2.43]}, "list_of_orders": [{"order": "the ground state's order (spins opposed in half of the Cr2–Cr2 pairs at 2.92 Å, all of the Cr1–Cr2 pairs at 2.92 Å, none at 5.06 Å and half of the Cr1–Cr1 pairs at 5.06 Å)", "energy_meV_per_magnetic_atom": -28}, {"order": "spins opposed in half of the Cr2–Cr2 pairs at 2.92 Å, all of the Cr1–Cr2 pairs at 2.92 Å, half at 5.06 Å and none of the Cr1–Cr1 pairs at 5.06 Å", "energy_meV_per_magnetic_atom": -28}, {"order": "spins opposed in all of the Cr2–Cr2 pairs at 2.92 Å, half of the Cr1–Cr2 pairs at 2.92 Å, half at 5.06 Å and none of the Cr1–Cr1 pairs at 5.06 Å", "energy_meV_per_magnetic_atom": -23}, {"order": "parallel spins", "energy_meV_per_magnetic_atom": 0}]}, "ground_state": {"method": "r²SCAN+U", "program": "dft", "energy_above_hull_meV_per_atom": 12}, "notes_on_the_results": {"notes": ["By their coarse meshes of k-points, the list's energies can be several meV off.", "Spins are opposed in all of the Cr1–Cr2 pairs at 2.90 Å and in half of the Cr2–Cr2 pairs at 2.91 Å. The spins form alternating (011) layers, 0.9 to 1.8 Å apart.", "This is the lowest state found from 18 collinear starts. The list's distances and energies, per Cr, are from rougher runs with fewer k-points, on the structure relaxed from parallel spins. With the two compared states relaxed and with the full k-points, this state lies 33 meV per Cr below parallel spins. The list leaves out further states, from −23 up."]}}